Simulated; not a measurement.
{"formula": "RbGdMnS3", "space_group": "Cmcm", "property": "refractive index and optical absorption", "method": {"name": "r²SCAN+rVV10 by independent particles, moved to HSE06's gap, without excitons, local fields, phonons or spin–orbit coupling", "program": "dft", "known_error": "We have no test on magnets, and in our tests on 54 other crystals with direct gaps over 1.2 eV, it missed the refractive index measured below the gap by 3% on average."}, "notes": ["The onsets share the error of HSE06's gap. In our tests on 44 magnetic insulators of 3d metals, HSE06 missed the measured gap, mostly an edge of absorption, by 0.7 eV on average, and was usually too wide.", "The remaining notes are on the crystal's structure and ground state.", "Without a U, the gap in r²SCAN+rVV10 of a compound with moments on an open d shell can be several times too narrow.", "r²SCAN+rVV10 can choose the wrong magnetic order, or give one to a crystal that really has none."], "structure": {"cell": {"a": 4.051, "b": 14.451, "c": 10.717}, "sites": [["Rb", "4c", 0, 0.2607, 0.25], ["Gd", "4a", 0, 0, 0], ["Mn", "4c", 0, 0.5392, 0.25], ["S", "4c", 0, 0.9458, 0.25], ["S", "8f", 0, 0.3774, 0.5621]], "relaxed_in": "r²SCAN+rVV10", "starting_structure": "a calculated one from the Open Quantum Materials Database"}, "values": {"refractive_index_at_long_wavelengths": 2.17, "electronic_permittivity": 4.71, "refractive_index_at_589_nm": 2.28, "refractive_index_at_589_nm_by_polarisation": {"along a": 2.34, "along b": 2.12, "along c": 2.37}, "birefringence_at_long_wavelengths": 0.184, "birefringence_at_589_nm": 0.242, "abbe_number": 14, "onset_of_direct_absorption_at_1_per_μm_eV": 3.31, "onset_above_band_gap_eV": 0.25, "onset_of_direct_absorption_at_10_per_μm_eV": 3.75, "direct_absorption_at_589_nm_per_μm": 0, "efficiency_of_an_ideal_solar_cell_0.5_μm_thick_by_direct_absorption_percent": 2.2}, "ground_state": {"method": "r²SCAN+rVV10", "program": "dft", "energy_above_hull_meV_per_atom": 12, "magnetic_order": "antiferromagnetic"}, "notes_on_the_results": {"notes": ["Every transition is moved up by 1.09 eV, which makes the least direct gap 3.12 eV, as in HSE06. The band gap in HSE06 is 3.05 eV, and without phonons nothing is absorbed between the two.", "The transition across r²SCAN+rVV10's least direct gap is forbidden or nearly so: its Kane energy 2|p|²/m is under 0.01 eV. The first transition at that point whose mean Kane energy is 1 eV or more lies 1.95 eV higher.", "Some polarisation reaches 1 per μm at 3.29 eV, and at 3.47 eV all of them do, a spread of 0.18 eV. By axis, it is first reached at 3.29 eV along a, 3.47 eV along b and 3.31 eV along c.", "Up to 10 eV, the mean ε₂, smoothed by 0.1 eV, has 5 peaks, of which the lowest in energy and the most prominent are 3.6 at 3.9 eV, 4.5 at 4.9 eV, 4.6 at 5.9 eV and 5.6 at 7.8 eV.", "Sunlight (AM1.5G) offers 1.6 mA/cm² above the band gap of 3.05 eV, of which a film 500 nm thick on a mirror, with no reflection at its front, absorbs 0.9 by direct transitions. With only the radiative loss of a perfect absorber with that gap, a film's efficiency would be 2.2%.", "In a magnet one shift for all transitions is crude, and those within an ion's own shell, which colour many such crystals, are missing. Its magnetic order, with its orbitals, has less symmetry than the given structure, and so adds to any difference between polarisations. Domains, or warmth, would average that part out. r²SCAN+rVV10 misplaces the f levels of Gd, so the transitions from or to them are unreliable."]}, "run_times": {"this_property": ["HSE06 single point with band energies (24 atoms, 12 k-points, bands at 6 k-points, spin-polarised): 65 s on 32 vCPUs (Intel Xeon).", "r²SCAN+rVV10 single point with independent-particle optics (24 atoms, 72 k-points, 36-point k-mesh for the optics, 301 bands, k·p interpolation between the k-points, spin-polarised): 5.8 min on 16 vCPUs (Intel Xeon).", "r²SCAN+rVV10 single point with independent-particle optics (24 atoms, 72 k-points, 1 k-point for the optics, 111 empty bands, spin-polarised): 4.1 min on 16 vCPUs (Intel Xeon).", "Together these used 3.2 vCPU-hours."]}}